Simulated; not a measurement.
{"formula": "Sc8Al", "space_group": "I4/mmm", "property": "Bader charges", "method": {"name": "r²SCAN, with Bader's analysis of the density", "program": "our DFT code", "known_error": "In our tests on over 100 crystals, our DFT code's and VASP's mean charges of an element differed by 0.01 e in the median, and by about 0.3 e at most, in perchlorates, where our DFT code's match a calculation with all the electrons."}, "notes": ["A Bader charge is not an oxidation state: in a salt it's usually smaller, and in an alloy it also counts how the atoms share the space.", "Our own script averages the atoms' charges, and gives any maximum of the density on a bond between two like atoms of a non-metal or metalloid to those atoms.", "Electrons between the atoms, as in an electride, count as an atom's unless the density has a maximum there.", "The remaining notes are on the crystal's structure and ground state.", "r²SCAN can give a metal moments that are too large, or that the real one lacks, and can choose the wrong order."], "caution": "Some of these results are doubtful; see the notes after them.", "structure": {"cell": {"a": 9.778, "c": 4.48}, "sites": [["Sc", "8h", 0.3423, 0.3423, 0], ["Sc", "8i", 0.3267, 0, 0], ["Al", "2a", 0, 0, 0]], "relaxed_in": "r²SCAN", "starting_structure": "a calculated one from the Alexandria database"}, "values": {"mean_charges_e": {"Sc": null, "Al": -2.43}, "mean_basin_volumes_Å3": {"Sc": 21.0, "Al": 37.4}, "electrons_outside_the_atoms_per_formula_unit": null}, "ground_state": {"method": "r²SCAN", "program": "our DFT code", "energy_above_hull_meV_per_atom": 79, "magnetic_order": "antiferromagnetic", "kind_of_order_is_decided_in_this_method": false}, "notes_on_the_results": {"notes": ["The density has maxima away from the nuclei, whose 1.07 electrons per formula unit belong to no atom.", "Some are so faint that a small change of the density could remove them. Sc has +0.44 e with them and about +0.30 without, so its charge is not settled.", "The basins leave out 4% of the cell, where the density is under 0.001 electrons per bohr³ or belongs to no atom.", "The remaining notes are on the crystal's structure and ground state.", "The magnetic order is undecided, since the lowest states are too close to rank with confidence."]}, "run_times": {"this_property": ["Our DFT code, r²SCAN single point with Bader charges (18 atoms, 320 k-points, spin-polarised): 47 s on 16 vCPUs (AMD EPYC)."]}}